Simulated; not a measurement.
{"fragment": "SiF4", "formula": "SiF4", "covered_by": "Cl*, 8 in the cell, or 5.1 a nm²", "face": "IrSi(011)", "about": "Part of a network of reactions for the thermal atomic layer deposition of IrSi on itself. The slab was cut from the crystal at rev-vdW-DF2's lattice (a = 5.556, b = 3.295, c = 6.265 Å), and is 7.4 Å thick, with its lowest 50% of atoms held and Si outermost. In rev-vdW-DF2 it had the lowest surface energy, by only 1 to 3%, of 38 endings of 9 low-index faces that aren't polar, each in its smallest cell, at chemical potentials midway between those of the film's equilibria with its two neighbouring solids. In rev-vdW-DF2's tests of this slab with Cl, CO and an adatom, a finer k-mesh than the energies' moved an energy of adsorption by up to 0.03 eV (1.6%), and more held layers by 0.07 eV (4.1%), where the percentages are of those energies' mean size.", "method": "Plane-wave PAW DFT in our DFT code. rev-vdW-DF2 made the structures and vibrations, from starts that learned potentials proposed, and r²SCAN+rVV10, optB88-vdW and RPBE are single points on those structures. optB88-vdW is close kin to rev-vdW-DF2, so their agreement shows little. RPBE has no dispersion, so it binds large fragments too weakly, to the slab and to each other. A star marks what is adsorbed. Energies are electronic, with no zero-point energy unless they say so. PET-MAD ran with D3 dispersion. The slab is Ir48Si48, with its lowest 48 atoms held, in a cell of 1.57 nm² by 27.5 Å, with a dipole correction. Its k-mesh is 2×2 shifted for structures and 2×2 shifted for energies, which are extrapolated from a Gaussian smearing of 0.2 eV. Each energy had a search for lower electronic states. rev-vdW-DF2's also tested for a magnet, and the other methods have spin only where it found one. In a bond or a structure the slab's atoms are marked (s) and the layer's (l), and z is from the slab's highest atom under the layer alone. Atoms count as bonded within 1.22 times the sum of their covalent radii plus 0.1 Å, and hollows of different stacking aren't told apart. Wavenumbers are with the slab held still, so by the reduced mass the stretch of a bond to one of its atoms is too low, by up to about half where that atom is much the lighter. The layer is held still too, so the stretch of a heavy atom's bond to one of its light atoms can be several times too low. The layer's copies are spectators, and whatever the equation names is added to them. Every structure has that same count, which stay whole on the slab but are arranged anew, and its energy is taken against the layer alone, as its own search arranged it, which needn't be the lowest way. What is added can squeeze the spectators into the rest of a small cell, which can cost more than on a wide face at this coverage. Only a metal atom that is added, bare or in a complex, may bond to spectators, and not if one of its ligands is their like. Any other bond to one counts as another species, and so as another step. Whether such a layer would form, or last at a process's temperature, isn't tested here.", "the_layer_alone_in_rev-vdW-DF2": {"copies_by_their_bonds": {"Cl to 1 Si": 8}}, "known_errors": ["Against 9 binding energies of H, O and small molecules on Ru, Rh and Ir, derived from measurements, the mean absolute error was 0.33 eV (29% of the mean size) in rev-vdW-DF2, 0.49 (43%) in r²SCAN+rVV10, 0.33 (29%) in optB88-vdW and 0.29 (25%) in RPBE. In rev-vdW-DF2, all of them were too strong. RPBE's error is mostly that of NH₃ and two alkanes, which it binds too weakly or not at all. In rev-vdW-DF2, 7 differences between them of over 0.2 eV (0.61 on average) were 25% off, and 100% had the right sign. So rev-vdW-DF2 missed our pass mark (0.2 eV and 25%, with differences under 50% off and 85% right in sign). Trends between faces are barely tested. No measured case had a halogen, a precursor or a large ligand, or was on Mo or a compound.", "That check is of clean faces. Among spectators only two values were checked, water's binding among O on Ru and CO's barrier to burning among O on Rh (with 0.44 of a layer, against the measured 0.5), and the mean absolute error was 0.18 eV (20% of the mean size) in rev-vdW-DF2, 0.33 (37%) in r²SCAN+rVV10, 0.18 (21%) in optB88-vdW and 0.27 (30%) in RPBE. These are too few for a pass.", "A lower arrangement may exist. A fragment that is no step's reactant has seldom had such a start.", "Of 161 random states and tops on covered faces, a search twice as long from another seed found one lower by over 0.1 eV for 29 (18%), by 1.12 eV at most, and only a higher one for 25. It found one for 1 of the 2 that had none.", "In 14 random cases with no spin in the narrower cells, VASP's r²SCAN+rVV10 gave the saddles' heights over their two ends within 0.008 eV of this program's on average (1.0% of their mean size), and 0.04 eV at worst."], "search": "The learned potential PET-MAD relaxed 56 starts, and then 32 changes to the lowest. The starts brought the free molecule down onto the layer or into a hole in it, or took its poses from the clean face, so a lower form may lie behind a barrier. Another learned potential relaxed the lowest again. DFT relaxed 5 of the proposed structures.", "reaction": "SiF4(g) → SiF4*", "its_energy_eV": {"covered": {"rev-vdW-DF2": -0.19, "r²SCAN+rVV10": -0.3, "optB88-vdW": -0.31, "RPBE": 0.28, "range": "0.59 eV, 219% of their mean size (0.12 eV without RPBE)", "signs": "differ, but only by RPBE's"}, "clean": {"rev-vdW-DF2": -0.24, "r²SCAN+rVV10": -0.33, "optB88-vdW": -0.31, "RPBE": 0.1}}, "rise_from_the_clean_face_eV": {"rev-vdW-DF2": 0.05, "r²SCAN+rVV10": 0.03, "optB88-vdW": 0.0, "RPBE": 0.18, "range": "0.18 eV, of values near zero (0.05 eV without RPBE)", "signs": "too near zero to tell"}, "in_rev-vdW-DF2": {"bonded": "it lies clear of the slab", "bonded_on_the_clean_face": "no bond to the slab", "bonds_to_the_slab_Å": "none, and the nearest contact is 3.33 Å", "own_bonds_Å": {"F1–Si2": 1.57, "Si2–F3": 1.57, "Si2–F4": 1.57, "Si2–F5": 1.58}, "bader_charge_e": -0.04, "bader_charges_e": {"F1": -0.83, "Si2": 3.31, "F3": -0.83, "F4": -0.83, "F5": -0.86}, "work_function_eV": {"the_layer_alone": 6.01, "with_it": 6.04}, "wavenumbers_cm-1": "17 33 36 39 52 92 252 255 355 362 367 751 966 975 983", "to_the_nearest_spectators_Å": ["F5–Cl(l) 3.16", "Si2–Cl(l) 3.51", "F1–Cl(l) 3.59"], "structure_Å": "F1 0.00 0.00 3.85; Si2 0.07 -1.57 3.80; F3 1.40 -2.06 4.50; F4 -1.16 -2.19 4.57; F5 0.05 -2.06 2.30; Cl(l) 2.30 -4.25 2.01; Cl(l) -2.92 -0.96 2.07; Cl(l) -1.75 2.56 2.04"}, "run_times": ["a search for a fragment's layers with the learned potential PET-MAD (120 atoms): 4,595 s on 16 vCPUs (AMD EPYC).", "anneals by molecular dynamics, and relaxations with a learned potential, and not DFT (104 atoms): 105 s on one shared H100.", "relaxations with a learned potential, and not DFT, 2 runs (104 to 109 atoms): 1 to 2 s each on one shared H100.", "rev-vdW-DF2 relaxation of a slab in our DFT code, 7 runs (104 to 109 atoms): 134 to 502 s each on 16 vCPUs (AMD EPYC, Intel Xeon).", "rev-vdW-DF2 single point on a slab in our DFT code, with a search for lower electronic states, 4 runs (104 to 109 atoms): 51 to 661 s each on 16 vCPUs (AMD EPYC, Intel Xeon).", "a search for a fragment's poses with the learned potential PET-MAD (101 atoms): 433 s on 16 vCPUs (AMD EPYC).", "a search for a fragment's poses among spectators with the learned potential PET-MAD (109 atoms): 332 s on 16 vCPUs (AMD EPYC).", "r²SCAN+rVV10 single point on a slab in our DFT code, with a search for lower electronic states, 2 runs (104 to 109 atoms): 236 to 374 s each on 16 vCPUs (AMD EPYC, Intel Xeon).", "optB88-vdW single point on a slab in our DFT code, with a search for lower electronic states, 2 runs (104 to 109 atoms): 62 to 75 s each on 16 vCPUs (AMD EPYC).", "RPBE single point on a slab in our DFT code, with a search for lower electronic states, 2 runs (104 to 109 atoms): 42 to 65 s each on 16 vCPUs (AMD EPYC, Intel Xeon).", "rev-vdW-DF2 force constants of an adsorbate by finite differences in our DFT code (109 atoms): 1,136 s on 16 vCPUs (AMD EPYC)."]}